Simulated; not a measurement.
{"formula": "Sc3ZrAg2", "space_group": "P4/mmm", "property": "optical response and colour of a metal", "method": {"name": "r²SCAN", "program": "dft", "known_error": "In our tests on 21 metals, its reflectance near 633 nm missed the measured one by 4 percentage points in the median, but by 19 to 28 in copper, TiN and AuAl₂, and in an earlier test by 38 in VN."}, "notes": ["The spectrum is that of independent particles, without local fields or spin–orbit coupling. The free electrons' damping isn't calculated, but taken as 0.1 eV. The transitions between bands are smeared by 0.1 eV, and their lifetimes, which would smooth peaks and dips, are left out.", "A reflectance is a flat surface's at normal incidence, and the colour is that of its mirror reflection in daylight. They and ε are means over polarisations. The film is free-standing and has that mean ε, and the sunlight is AM1.5G. The sphere is far smaller than the wavelength, and a value for a range is a mean over photon energy.", "r²SCAN puts the filled d bands of Ag too high, so any transitions from them begin too low, in a true metal by some tenths of an eV.", "The lowest plasmon is taken as the first energy at which ε₁ rises through zero with an ε₂ under 2, or under 5 if that zero is sharp. The strongest peak of energy loss can lie far higher. Over 8 eV ε₁ often grazes zero, so the plasmon can be many eV wide, and another zero could have counted. Its energy hasn't been tested against measurement."], "values": {"unscreened_plasma_energy_of_free_electrons_eV": 3.72, "least_unscreened_plasma_energy_over_polarisations_eV": 2.77, "polarisation_of_plasmon_and_onset": "across c", "lowest_plasmon_eV": 12.24, "interband_onset_eV": null, "reflectance_percent": {"450 nm": 46, "550 nm": 48, "633 nm": 57, "650 nm": 57}, "permittivity_at_633_nm": {"ε1": -5.5, "ε2": 12}, "interband_ε2": {"0.5 eV": 63, "0.75 eV": 36, "1 eV": 32, "1.25 eV": 31, "1.5 eV": 17, "2 eV": 12, "3 eV": 9.6, "5 eV": 5.0}, "plasmonic_quality_−ε1/ε2_at_633_nm": 0.44, "colour_CIELAB": {"L*": 76, "a*": 5, "b*": 4, "C*": 7}, "sunlight_absorbed_by_an_opaque_piece_percent": 40, "daylight_through_a_10_nm_film_percent": 38, "width_of_hyperbolic_range_eV": 0.0, "absorption_of_a_small_sphere_in_water_um2_per_um3": {"400 to 700 nm": 23, "700 to 1350 nm": 6.2}, "mean_interband_ε2_from_800_to_2500_nm": 33}, "structure": {"cell": {"a": 3.333, "c": 11.45}, "sites": [["Sc", "1a", 0, 0, 0], ["Sc", "2g", 0, 0, 0.3111], ["Zr", "1d", 0.5, 0.5, 0.5], ["Ag", "2h", 0.5, 0.5, 0.1551]], "relaxed_in": "r²SCAN", "starting_structure": "a calculated one from the Alexandria database"}, "ground_state": {"method": "r²SCAN", "program": "dft", "energy_above_hull_meV_per_atom": 22, "magnetic_order": "none"}, "notes_on_the_results": {"notes": ["The free electrons' plasma energy is 3.72 eV (4.1 across c and 2.8 along c). The plasmon is given for light polarised across c, where the crystal conducts best. That polarisation's ε₁ first rises through zero at 5.25 eV, but with an ε₂ of 4.5 that is too damped to count as a plasmon. With such a loss a zero counts only if its width is under a fifth of its energy, and this one's width is 1.57 eV. The lowest zero that is sharp, or has little loss, is the plasmon at 12.24 eV.", "Up to 8 eV, the mean ε₂ of the transitions between bands has a local peak of 7.3 at 6.2 eV. For light polarised across c, the ε₂ of the transitions between bands is already over 1 at 0.3 eV, the lowest energy that is looked at, so no onset is given. A clear window, in which it stays under 1 just above the plasmon, is looked for only where the plasmon lies under 5 eV.", "At 633 nm, depending on the polarisation, it reflects 55% across c and 61% along c, a contrast of 6 points.", "Between 0.5 and 5 eV, a small sphere of it in water absorbs with its most prominent peak at 4.85 eV, where its cross-section for each volume is 77 μm² per μm³ and ε is −1.5 + 4.5i for the polarisation that absorbs most. The sphere's plasmon needs ε₁ near −3.5 and a small ε₂.", "From 4.24 eV to 4.53 eV, ε₁ is negative for one polarisation and positive for another, and that is the widest of several such stretches. But to count as hyperbolic it has to be larger in size than ε₂ in both, and no such range is 0.05 eV wide. Within that stretch it comes nearest at 4.48 eV, where ε is −0.76 + 5.8i across c and 0.17 + 6.7i along c."]}, "run_times": {"this_property": ["r²SCAN single point with independent-particle optics (6 atoms, 486 k-points, 101 bands, k·p interpolation between the k-points): 52 s on 4 vCPUs (AMD EPYC)."]}}